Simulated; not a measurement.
{"formula": "CaSn2Te4", "space_group": "Cmcm", "property": "Mössbauer parameters", "of": {"nucleus": "119Sn"}, "method": {"name": "r²SCAN+rVV10", "program": "dft", "known_error": "In our tests its isomer shifts missed 27 measured ones by 0.12 mm/s on average, and its splittings were typically a quarter off, and too large for tin(II)."}, "notes": ["The parameters are for atoms at rest. Velocities are for the γ ray of 23.87 keV. The splitting has the sign of eQVzz, for the excited level's tabulated quadrupole moment Q of −132 mb (Stone, IAEA, INDC(NDS)-0833, 2021).", "The isomer shift is against CaSnO₃ or SnO₂, from the density at the nucleus by a straight line that is fitted to the measured shifts of 27 sites. How well it ranks similar crystals hasn't been tested.", "Spin–orbit coupling is left out, which can move the gradients at and beside Sn and Te. In our tests it moved some heavy elements' by next to nothing, and Bi's in Bi₂Se₃ by over half."], "caution": "The crystal's structure or ground state is in some doubt; see the notes after the results.", "structure": {"cell": {"a": 4.443, "b": 14.592, "c": 13.869}, "sites": [["Ca", "4c", 0, 0.0938, 0.25], ["Sn", "8f", 0, 0.3627, 0.062], ["Te", "4a", 0, 0, 0], ["Te", "4c", 0, 0.4471, 0.25], ["Te", "8f", 0, 0.2751, 0.6417]], "relaxed_in": "r²SCAN+rVV10", "starting_structure": "a calculated one from the Alexandria database"}, "values": {"sites": {"Sn": {"isomer_shift_mm_per_s": 3.1, "quadrupole_splitting_mm_per_s": 0.97, "Vzz_1e21_V_per_m2": -11.7, "asymmetry": 0.06, "Vzz_axis": "towards a neighbouring Te"}}}, "ground_state": {"method": "r²SCAN+rVV10", "program": "dft", "energy_above_hull_meV_per_atom": 84, "magnetic_order": "none"}, "notes_on_the_results": {"notes": ["By Löwdin's projections, Sn's valence shell holds 1.76 s and 2.04 p electrons, of which the p orbital along the axis of Vzz holds 0.74 electrons, and the two across it 0.65 each on average. These counts move charge from anions to cations, so they compare only between sites with like neighbours, and to about 0.03 electron. In our tests an imbalance of under 0.2 electron followed the gradient poorly. In a few test crystals an s electron was worth about +3.6 mm/s of shift, and a p electron −0.4.", "The remaining notes are on the crystal's structure and ground state.", "The ground state's bands, in r²SCAN+rVV10, touch or overlap only slightly, and that functional can close a real gap."]}, "run_times": {"this_property": ["r²SCAN+rVV10 single point with electric field gradients, 2 runs (14 atoms): 14 s (192 k-points) and 25 s (450 k-points) on 16 vCPUs (AMD EPYC).", "r²SCAN+rVV10 single point (14 atoms, 192 k-points): 26 s on 16 vCPUs (AMD EPYC).", "Together these used 17 vCPU-minutes."]}}